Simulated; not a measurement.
{"formula": "HfCoRuGa", "space_group": "F-43m", "property": "relaxed structure and formation energy", "method": {"name": "r²SCAN", "program": "dft", "known_error": "On alloys and other crystals with few anions or none in our tests, it missed measured formation enthalpies by 0.05 eV per atom and volumes by 1.5% on average. Its competing phases and elements may have used one too. Put on one zero, their energies agreed within 0.13 meV per atom in nine of ten, but about one magnetic run in fifty ended in another state."}, "notes": ["A learned potential took the relaxation's first steps, and DFT finished it. No distortion of lower symmetry was looked for, except any that an order of spins or orbitals brings, so the crystal may be unstable against one.", "The values with spin–orbit coupling rest on a further run, with no atom moved. All the others leave it out.", "The hull is built from a list of measured and predicted phases of these elements, in the same method. Most of those were relaxed by a learned potential and then loosely by DFT, which in a few left the potential's cell as it was.", "In our tests the cohesive energies of 22 transition metals missed by 0.4 eV per atom on average, and a compound carries its elements' errors in proportion.", "The states at the Fermi level are averaged over about 0.1 eV.", "Our list of phases has no other structure of this formula, so none was compared.", "r²SCAN puts the magnetic metals Cr, Fe and Co too low in energy beside many of their compounds, so one that has been made can seem unstable, most of all where that element is among its competing phases. In our tests, the formation energies of CoSb, Co₂P, Zr₂Co, HfCo₂, FeGe, FeSi and Cr₃Si lay about 0.1 to 0.2 eV per atom above measured ones, but those of Pt's alloys with Cr or Fe (CrPt₃, FePt, FePt₃ and Fe₃Pt) lay about as far below."], "structure": {"cell": {"a": 6.11}, "sites": [["Hf", "4a", 0, 0, 0], ["Co", "4c", 0.25, 0.25, 0.25], ["Ru", "4d", 0.75, 0.75, 0.75], ["Ga", "4b", 0.5, 0.5, 0.5]], "relaxed_in": "r²SCAN", "before_relaxation": {"source": "a calculated one from the Open Quantum Materials Database", "space_group": "F-43m", "cell": {"a": 6.151}, "sites": [["Hf", "4a", 0, 0, 0], ["Co", "4c", 0.25, 0.25, 0.25], ["Ru", "4d", 0.75, 0.75, 0.75], ["Ga", "4b", 0.5, 0.5, 0.5]]}}, "values": {"formation_energy_eV_per_atom": -0.54, "energy_above_hull_meV_per_atom": 18, "cohesive_energy_eV_per_atom": 5.6, "band_gap_eV": 0.0, "states_at_fermi_level_per_eV_per_atom": 0.08, "unenhanced_sommerfeld_coefficient_mJ_per_K2_per_mol_of_atoms": 0.18, "density_g_per_cm3": 11.89, "volume_Å3_per_atom": 14.25, "magnetic_order": "none", "formation_energy_with_spin_orbit_eV_per_atom": -0.545, "band_gap_with_spin_orbit_eV": 0.0, "states_at_fermi_level_with_spin_orbit_per_eV_per_atom": 0.08, "dimensions_of_bonding": 3, "is_polar": false, "nearest_neighbours_Å": {"Co–Ga": 2.65, "Hf–Co": 2.65, "Hf–Ru": 2.65}, "neighbours": {"Hf": "4 Co at 2.65 Å, 4 Ru at 2.65 Å and 6 Ga at 3.05 Å", "Co": "4 Hf at 2.65 Å, 4 Ga at 2.65 Å and 6 Ru at 3.05 Å", "Ru": "4 Hf at 2.65 Å, 4 Ga at 2.65 Å and 6 Co at 3.05 Å", "Ga": "4 Co at 2.65 Å, 4 Ru at 2.65 Å and 6 Hf at 3.05 Å"}, "lowest_mixture_of_other_formulas": [{"formula": "Co2HfGa", "space_group": "Fm-3m", "share_of_atoms": 0.4, "formation_energy_eV_per_atom": -0.457, "structure_is_from": "the Materials Project"}, {"formula": "Hf3Ru4Ga", "space_group": "R-3m", "share_of_atoms": 0.4, "formation_energy_eV_per_atom": -0.774, "structure_is_by_analogy": true}, {"formula": "RuGa2", "space_group": "Fddd", "share_of_atoms": 0.15, "formation_energy_eV_per_atom": -0.439, "structure_is_from": "the Materials Project"}, {"formula": "Co", "share_of_atoms": 0.05}], "energy_above_that_mixture_meV_per_atom": 18}, "notes_on_the_results": {"notes": ["The formation energy is relative to hcp Hf, ferromagnetic fcc Co (lower in r²SCAN than its usual form), hcp Ru and α-Ga.", "The relaxed crystal is itself among the listed phases, one from Alexandria.", "Weak moments appear on a coarse mesh of k-points, but not on the finest.", "It has no gap, as the valence and conduction bands overlap, by at least 0.32 eV.", "With spin–orbit coupling it has no gap, as the valence and conduction bands overlap by at least 0.32 eV. Without it there is none, as they overlap by at least 0.32 eV. The two overlaps come from different k-points, so a change in them needn't all be the coupling's."]}, "run_times": {"relaxation_and_ground_state": ["The learned potential PET-OMat, first guess at the structure, which DFT may not use (4 atoms): 9 s on 4 vCPUs (AMD EPYC).", "r²SCAN single point, 4 runs (4 atoms): from 8 s to 11 s (both of those: 8×8×8 k-mesh, spin-polarised, light settings) on 4 vCPUs (AMD EPYC), summing to 37 s.", "r²SCAN relaxation, 2 runs (4 atoms): 21 s (9×9×9 k-mesh, spin-polarised, 5 steps) and 24 s (15×15×15 k-mesh, 4 steps) on 4 vCPUs (AMD EPYC).", "r²SCAN relaxation, 2 runs (4 atoms, 15×15×15 k-mesh, spin-polarised, 4 steps): 17 s each on 16 vCPUs (AMD EPYC).", "r²SCAN single point with band energies, 3 runs (4 atoms, 9×9×9 k-mesh): from 7 s (bands at 8 k-points) to 16 s (bands at 414 k-points) on 4 vCPUs (AMD EPYC), summing to 35 s.", "r²SCAN single point with density of states (4 atoms, 13×13×13 k-mesh): 12 s on 4 vCPUs (AMD EPYC).", "r²SCAN+SOC single point with density of states (4 atoms, 13×13×13 k-mesh): 16 s on 16 vCPUs (AMD EPYC).", "r²SCAN+SOC single point with band energies (4 atoms, 13×13×13 k-mesh, bands at 9 k-points): 32 s on 4 vCPUs (AMD EPYC).", "Together these used 25 vCPU-minutes."]}}